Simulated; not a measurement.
{"series": "Ions by the loss of OH2 from MH3(OH2), in the gas", "what_changes": "the central atom, M", "about": "These values are gathered from the members' own records, and the series may have further members that aren't given here. A pair of members is compared in the methods that have both. The methods disagree on it if two put it in opposite orders, each by more than any stated margin, and it's otherwise too close to tell if one is within that margin. Signs are counted likewise. A percentage is null where the mean size is within the margin. Agreement between methods doesn't show that they're right.", "quantities": [{"quantity": "the threshold at 0 K of dissociative ionisation, in eV", "methods_and_checks": ["A threshold is the least energy that an electron has to bring for the parts at rest, with no barrier or resonance calculated, and a negative one means that the step gives out energy. Single points in PySCF, in a triple-zeta basis with diffuse functions (quadruple zeta for CCSD(T)), on ωB97X-D3(BJ) structures, with a shared spin–orbit shift and, unless the value is vertical, zero-point energy. A member may never have been made. Each ion has the lowest form that any start reached. Other isomers weren't searched for, and may lie lower. The check that follows covers only the members that are marked as within it. On 16 measured thresholds of dissociative ionisation (of halomethanes, three hydrides and three carbonyls), ωB97M-V is off by a mean of 0.25 eV (2.1%), which passes the limit of 3% that was set beforehand, as do its trends."], "members": [{"member": "e⁻ + BH3(OH2) → BH3⁺ + H2O + 2 e⁻", "ωB97M-V": 12.35, "PBE0-D3(BJ)": 12.3, "r²SCAN-D4": 12.25, "B2GP-PLYP-D3(BJ)": 12.26, "CCSD(T)": 12.42}, {"member": "e⁻ + AlH3(OH2) → AlH3⁺ + H2O + 2 e⁻", "ωB97M-V": 11.12, "PBE0-D3(BJ)": 10.98, "r²SCAN-D4": 10.97, "B2GP-PLYP-D3(BJ)": 11.05, "CCSD(T)": 11.21}, {"member": "e⁻ + GaH3(OH2) → GaH3⁺ (as loosely held pieces) + H2O + 2 e⁻", "note": "GaH3⁺ has 1 stretched or broken Ga–H bond (2.17 Å). Without the long bond, its pieces are GaH2 (Hirshfeld charge +0.82) and H (Hirshfeld charge +0.18). So this value isn't comparable with an intact ion's.", "ωB97M-V": 10.7, "PBE0-D3(BJ)": 10.55, "r²SCAN-D4": 10.67, "B2GP-PLYP-D3(BJ)": 10.59, "CCSD(T)": 10.75}, {"member": "e⁻ + InH3(OH2) → InH3⁺ (as loosely held pieces) + H2O + 2 e⁻", "note": "InH3⁺ has 1 stretched or broken In–H bond (2.45 Å). Without the long bond, its pieces are InH2 (Hirshfeld charge +0.85) and H (Hirshfeld charge +0.15). So this value isn't comparable with an intact ion's.", "ωB97M-V": 10.08, "PBE0-D3(BJ)": 9.87, "r²SCAN-D4": 9.96, "B2GP-PLYP-D3(BJ)": 9.9, "CCSD(T)": 10.04}], "agreement": {"margin": 0.05, "all methods": {"on_each_member's_sign": {"agree": 4, "disagree": 0}, "on_each_pair's_order": {"agree": 6, "disagree": 0}}, "PBE0-D3(BJ) against ωB97M-V": {"on_each_member's_sign": {"agree": 4, "disagree": 0}, "on_each_pair's_order": {"agree": 6, "disagree": 0}, "mean_difference": -0.137, "mean_absolute_difference_as_percent_of_the_mean_size": 1.2, "mean_absolute_difference_in_changes_between_members_as_percent_of_their_mean_size": 6.8}, "r²SCAN-D4 against ωB97M-V": {"on_each_member's_sign": {"agree": 4, "disagree": 0}, "on_each_pair's_order": {"agree": 6, "disagree": 0}, "mean_difference": -0.1, "mean_absolute_difference_as_percent_of_the_mean_size": 0.9, "mean_absolute_difference_in_changes_between_members_as_percent_of_their_mean_size": 5.3}, "B2GP-PLYP-D3(BJ) against ωB97M-V": {"on_each_member's_sign": {"agree": 4, "disagree": 0}, "on_each_pair's_order": {"agree": 6, "disagree": 0}, "mean_difference": -0.112, "mean_absolute_difference_as_percent_of_the_mean_size": 1.0, "mean_absolute_difference_in_changes_between_members_as_percent_of_their_mean_size": 4.8}, "CCSD(T) against ωB97M-V": {"on_each_member's_sign": {"agree": 4, "disagree": 0}, "on_each_pair's_order": {"agree": 6, "disagree": 0}, "mean_difference": 0.0425, "mean_absolute_difference_as_percent_of_the_mean_size": 0.6, "mean_absolute_difference_in_changes_between_members_as_percent_of_their_mean_size": 5.7}}}, {"quantity": "the threshold at 0 K of dissociative attachment, with the electron on what remains, in eV", "methods_and_checks": ["A threshold is the least energy that an electron has to bring for the parts at rest, with no barrier or resonance calculated, and a negative one means that the step gives out energy. Single points in PySCF, in a triple-zeta basis with diffuse functions (quadruple zeta for CCSD(T)), on ωB97X-D3(BJ) structures, with a shared spin–orbit shift and, unless the value is vertical, zero-point energy. A member may never have been made. Each ion has the lowest form that any start reached. Other isomers weren't searched for, and may lie lower. Thresholds of attachment aren't checked against measurements."], "members": [{"member": "e⁻ + AlH3(OH2) → AlH3⁻ + H2O", "ωB97M-V": 0.5, "PBE0-D3(BJ)": 0.27, "r²SCAN-D4": 0.24, "B2GP-PLYP-D3(BJ)": 0.46, "CCSD(T)": 0.38}, {"member": "e⁻ + GaH3(OH2) → GaH3⁻ + H2O", "ωB97M-V": 0.21, "PBE0-D3(BJ)": 0.1, "r²SCAN-D4": 0.06, "B2GP-PLYP-D3(BJ)": 0.24, "CCSD(T)": 0.16}, {"member": "e⁻ + InH3(OH2) → InH3⁻ + H2O", "ωB97M-V": -0.08, "PBE0-D3(BJ)": -0.17, "r²SCAN-D4": -0.21, "B2GP-PLYP-D3(BJ)": -0.05, "CCSD(T)": -0.13}], "agreement": {"margin": 0.05, "all methods": {"on_each_member's_sign": {"agree": 2, "disagree": 0, "too_close_to_tell": 1}, "on_each_pair's_order": {"agree": 3, "disagree": 0}}, "PBE0-D3(BJ) against ωB97M-V": {"on_each_member's_sign": {"agree": 3, "disagree": 0}, "on_each_pair's_order": {"agree": 3, "disagree": 0}, "mean_difference": -0.143, "mean_absolute_difference_as_percent_of_the_mean_size": 54.4, "mean_absolute_difference_in_changes_between_members_as_percent_of_their_mean_size": 24.1}, "r²SCAN-D4 against ωB97M-V": {"on_each_member's_sign": {"agree": 3, "disagree": 0}, "on_each_pair's_order": {"agree": 3, "disagree": 0}, "mean_difference": -0.18, "mean_absolute_difference_as_percent_of_the_mean_size": 68.4, "mean_absolute_difference_in_changes_between_members_as_percent_of_their_mean_size": 22.4}, "B2GP-PLYP-D3(BJ) against ωB97M-V": {"on_each_member's_sign": {"agree": 2, "disagree": 0, "too_close_to_tell": 1}, "on_each_pair's_order": {"agree": 3, "disagree": 0}, "mean_difference": 0.00667, "mean_absolute_difference_as_percent_of_the_mean_size": 12.7, "mean_absolute_difference_in_changes_between_members_as_percent_of_their_mean_size": 12.1}, "CCSD(T) against ωB97M-V": {"on_each_member's_sign": {"agree": 3, "disagree": 0}, "on_each_pair's_order": {"agree": 3, "disagree": 0}, "mean_difference": -0.0733, "mean_absolute_difference_as_percent_of_the_mean_size": 27.8, "mean_absolute_difference_in_changes_between_members_as_percent_of_their_mean_size": 12.1}}}]}